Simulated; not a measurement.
{"formula": "Mg4SnSe6", "space_group": "Cc", "property": "point defect", "of": {"defect": "V on Sn's site"}, "method": {"name": "r²SCAN+rVV10 supercell at one k-point, searched from several starting structures in PBEsol, corrected for its size, and set against HSE06's band edges", "program": "VASP 6.6.1, with our DFT code for the band edges and the permittivity, and pydefect 0.10.1 for the correction", "known_error": "Twenty-nine levels of Ti to Cu, nearly all in tetrahedral semiconductors, were 0.2 eV from measured ones on average, but both in gaps of over 3.5 eV were 0.8 too high; formation energies were 0.5 eV off for Schottky and Frenkel pairs, nearly all in halides, and a like calculation of neutral oxygen vacancies was 0.8 eV off."}, "notes": ["Charges from +1 to −1 were calculated, in a supercell of 66 atoms whose images lie 12.8 Å apart. There, at one mean-value k-point, away from Γ, VASP relaxed 15 defect structures with PBEsol, and then, with r²SCAN+rVV10, the best at each charge that the defect held. A relaxation stops, often at its first step in the second functional, once it is predicted to gain under 4 meV more in the first or 8 meV in the second, and that gain is counted. One that runs out of steps may have up to 50 meV left. The size correction (after Kumagai and Oba) uses a static permittivity of 9.3 to 11.1 by axis.", "Where V has a partly filled d or f shell, its levels are less sure, since r²SCAN misplaces such a shell.", "The remaining notes are on the crystal's structure and ground state.", "The gap in r²SCAN+rVV10 is typically 20 to 30% too narrow, by our tests."], "caution": "Some of these results are doubtful; see the notes after them.", "values": {"host_band_gap_eV": 2.68, "stable_charges": [1, 0, -1], "transition_levels": [{"charges": "+1/0", "above_valence_band_eV": 1.23, "below_conduction_band_eV": 1.45}, {"charges": "0/-1", "above_valence_band_eV": 1.85, "below_conduction_band_eV": 0.83}], "formation_energy_with_fermi_level_at_valence_band_top_eV": {"+1": -0.75, "0": 0.48, "-1": 2.33}, "formation_energy_with_fermi_level_in_mid_gap_eV": 0.48, "growth_for_these_energies": {"favours_the_defect": "most", "chemical_potentials_from_elements_at_0_K_eV": {"V": -2.46, "Sn": -1.2}, "in_equilibrium_with": ["the phases into which the crystal would decompose, in its place", "solid MgSe from the Materials Project", "solid SnSe₂ from the Materials Project", "solid MgSe₂ from the Materials Project", "solid V₅Se₈ from the Materials Project"]}, "unpaired_electrons": {"+1": 0, "0": 1, "-1": 2}, "capture_of_a_carrier": {"charge_before": 1, "captures": "electron", "zero_phonon_line_eV": 1.45, "relaxation_energy_eV": 0.4, "mean_phonon_energy_meV": 27, "huang_rhys_factor": 14.5, "classical_barrier_to_nonradiative_capture_eV": 0.7, "emission_peak_if_radiative_eV": 1.05, "emission_width_at_300_K_eV": 0.35}}, "structure": {"cell": {"a": 12.886, "b": 7.339, "c": 13.01, "beta": 108.16}, "sites": [["Mg", "4a", 0, 0.1007, 0], ["Mg", "4a", 0.1253, 0.1031, 0.7897], ["Mg", "4a", 0.152, 0.3814, 0.4848], ["Mg", "4a", 0.3499, 0.1494, 0.1223], ["Sn", "4a", 0.4153, 0.2772, 0.7435], ["Se", "4a", 0.0331, 0.2228, 0.5891], ["Se", "4a", 0.1172, 0.2661, 0.2883], ["Se", "4a", 0.1707, 0.266, 0.9825], ["Se", "4a", 0.3288, 0.0164, 0.8035], ["Se", "4a", 0.345, 0.2156, 0.5418], ["Se", "4a", 0.3928, 0.4018, 0.2919]], "relaxed_in": "r²SCAN+rVV10", "starting_structure": "a calculated one from the Alexandria database"}, "ground_state": {"method": "r²SCAN+rVV10", "program": "our DFT code", "energy_above_hull_meV_per_atom": 100, "magnetic_order": "none"}, "notes_on_the_results": {"notes": ["Aligned by the mean electrostatic potential, HSE06's valence-band top lies 0.32 eV below r²SCAN+rVV10's, and its conduction-band bottom 0.15 eV above r²SCAN+rVV10's, whose gap is 2.22 eV with the supercell's settings. These values leave out spin–orbit coupling, which narrows the ground state's gap by 0.07 eV. Unless it is said below, a deep level stays put while those edges move, so its depth changes by that edge's shift.", "At a charge of +1, it has 4 Se at 2.23 to 2.33 Å, where Sn had 4 Se at 2.46 to 2.54 Å. At a charge of 0, with one unpaired electron and 87% of the atoms' spin on one V, it has 4 Se at 2.28 to 2.38 Å, where Sn had 4 Se at 2.46 to 2.54 Å. At a charge of −1, with two unpaired electrons and 94% of the atoms' spin on one V, it has 4 Se at 2.36 to 2.43 Å, where Sn had 4 Se at 2.46 to 2.54 Å.", "These energies put the crystal 100 meV per atom above its competing phases of other formulas, so it is taken as level with them, which narrows the chemical potentials' range or fixes them.", "At a charge of +1 the defect can capture an electron from the conduction-band bottom, which frees 1.45 eV. The atoms then move, by 2.5 amu^½ Å in mass-weighted distance, and give 0.40 eV to phonons, so the emission peaks at 1.05 eV. Of that relaxation, 0.14 eV is the correction for the cell's size, mostly for the ions' polarisation beyond it. The motion and its forces are only those within the cell. By the forces that set off that motion, the phonons' mean energy is 27 meV, and so the Huang–Rhys factor is 15. That makes the band 0.24 eV wide at half its height in the cold, and 0.35 eV at 300 K. The two states' parabolas cross 0.70 eV up, which is the classical barrier to capture without light. Any error in HSE06's gap passes into these energies. Stiff modes rule the phonons' mean energy, so the Huang–Rhys factor is a lower bound. This isn't the light of a transition within V's own d or f shells, which wasn't calculated. In our tests in GaN, this method's emission peaks were 0.15 to 0.9 eV too low.", "With the Fermi level less than 0.75 eV above the valence-band top, or less than 0.35 eV below the conduction-band bottom, its energy is below zero, so it would form until it had pushed the Fermi level back. No growth is in equilibrium with so unstable a crystal. Its own atoms' chemical potentials are on average 0.10 eV higher than those that are used, and one element's may be many times that, which would shift the formation energies, but not the levels.", "Only the nearest neighbours are listed, so longer bonds may be left out. HSE06 often makes so wide a gap too narrow, by a few tenths of an eV or, in the widest, by over 2 eV, so levels may lie further from one edge or both than is given, and one just inside the true gap may be missed. The edges' error also passes into the formation energies of charged states, and of those with a shallow or localised carrier."]}, "run_times": {"this_property": ["Our DFT code, r²SCAN single point (22 atoms, 18 k-points): 14 s on 4 vCPUs (AMD EPYC).", "Our DFT code, r²SCAN single point (22 atoms, 64 k-points): 22 s on 16 vCPUs (Intel Xeon).", "Our DFT code, r²SCAN single point with band energies, 4 runs (22 atoms): from 17 s (32 k-points, bands at 4 k-points) to 44 s (18 k-points, bands at 61 k-points) on 16 vCPUs (Intel Xeon), summing to 1.9 min.", "Our DFT code, HSE06 single point with band energies (22 atoms, 18 k-points, bands at 1 k-point): 2.5 min on 32 vCPUs (Intel Xeon).", "Our DFT code, r²SCAN DFPT Γ-point phonons, permittivity and Born charges with their ground state (22 atoms, 30 k-points, further k-points of its own for the field's response): 5.4 min on 16 vCPUs (Intel Xeon).", "pydefect, finite-size charge corrections, 14 runs: 2 to 3 s each on 4 vCPUs, summing to 40 s.", "Its runs, timed or not, include those on the perfect crystal, and any on an element, but not those behind its hull of competing phases."]}}